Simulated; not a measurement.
{"formula": "Sr2FeAl3O8", "space_group": "P2_1", "property": "lattice thermal conductivity", "of": {"temperature_K": 600}, "method": {"name": "the phonons' Boltzmann equation with three-phonon, four-phonon and isotope scattering but none by spins, and wave-like tunnelling between branches, on forces from r²SCAN+U", "program": "The DFT code, phono3py 4.13 and FourPhonon 1.3, with our own scripts for the force constants", "known_error": "In our test of r²SCAN near 300 K on 7 crystals with such strongly damped phonons, it was typically a factor of 1.4 from the measured value, and mostly too low. None of those was a metal or a magnet, or held hydrogen."}, "notes": ["The crystal is taken as perfectly ordered, and any mixing of its elements on one kind of site, as in a solid solution, would usually lower the conductivity, and greatly if their masses differ widely.", "The conductivity is a mean over directions, for the perfect lattice as it is at 0 K, whether or not that survives to this temperature.", "The force constants were fitted to the forces in 142 randomly displaced supercells, with Born charges found by perturbation theory with PBEsol+U, on the crystal as relaxed in that, with a U of 3.5 eV on Fe.", "The forces are those of the antiferromagnetic state that was calculated, at 0 K. Heat that the spins carry is left out, and so is their scattering of phonons. That scattering would lower the lattice's part, above all where the spins are disordered. In our test at 300 K, MnF₂, MnO and MnTe, and NiO and Fe₂O₃ with a U, came out at 0.7 to 1.4 times their measured conductivities, but Cr₂O₃ at 3.4 times.", "The strongest bonds set the cubic forces' share, which says little of a loosely held atom.", "The carriers' medians are weighted by the heat that each mode carries, and that of the free path needn't be the product of the other two. These medians follow whichever modes still carry the heat, so more scattering can raise them.", "Branches are counted from the lowest at each wavevector.", "The phonons' mesh has 225 wavevectors, and a listed mode's share of the heat is that of all its equivalent wavevectors together. The modes nearest Γ also stand for the longer waves that the mesh misses, so their shares, and those of the lowest frequencies, depend on the mesh. The four-phonon rates are sampled at random, so the lifetime and share of a mode that is scattered mostly that way can be far off.", "Tunnelling between branches is in the conductivity, and is left out of the shares of the heat and of the medians.", "An element's sites are numbered in the order in which the structure lists them.", "The heat capacity and the diffusivity too are the vibrations' alone.", "Wavevectors q are in the reciprocal axes of the conventional cell.", "The remaining notes are on the crystal's structure and ground state.", "In our tests on oxides, the gap in r²SCAN with a U missed measured ones by 0.5 eV on average, and was about as often too wide as too narrow.", "r²SCAN+U can choose the wrong magnetic order, or give one to a crystal that really has none."], "caution": "Some of these results are doubtful; see the notes after them.", "structure": {"cell": {"a": 5.251, "b": 8.865, "c": 8.473, "beta": 93.91}, "sites": [["Sr", "2a", 0.194, 0, 0.0315], ["Sr", "2a", 0.2528, 0.0095, 0.4869], ["Fe", "2a", 0.2941, 0.3362, 0.8093], ["Al", "2a", 0.1934, 0.6746, 0.3257], ["Al", "2a", 0.2166, 0.6808, 0.7104], ["Al", "2a", 0.2759, 0.3485, 0.205], ["O", "2a", 0.0503, 0.8009, 0.8318], ["O", "2a", 0.0933, 0.4981, 0.7323], ["O", "2a", 0.0995, 0.1588, 0.7888], ["O", "2a", 0.1118, 0.7296, 0.5155], ["O", "2a", 0.3414, 0.4977, 0.3378], ["O", "2a", 0.365, 0.4044, 0.0172], ["O", "2a", 0.3834, 0.8247, 0.268], ["O", "2a", 0.4471, 0.1833, 0.2643]], "relaxed_in": "r²SCAN+U (U = 2.5 eV on Fe)", "starting_structure": "a calculated one from the Materials Project"}, "values": {"conductivity_W_per_m_K": 1.5, "conductivity_by_axis_W_per_m_K": {"a": 1.6, "b": 1.5, "c": 1.6}, "isotopically_pure_conductivity_W_per_m_K": 1.5, "conductivity_in_100_nm_grains_W_per_m_K": 1.4, "conductivity_by_axis_within_one_100_nm_grain_W_per_m_K": {"a": 1.4, "b": 1.3, "c": 1.4}, "frequency_below_which_heat_is_carried_in_100_nm_grains_cm-1": {"50%": 55, "90%": 342}, "percent_of_heat_by_the_lowest_three_branches_in_100_nm_grains": 65, "lattice_thermal_diffusivity_mm2_per_s": 0.57, "isochoric_heat_capacity_MJ_per_m3_K": 2.67, "heat_carriers": {"median_free_path_nm": 13, "median_speed_km_per_s": 2.9, "median_lifetime_ps": 4.0, "percent_of_heat_capacity_that_carries_half_the_heat": 0.34}, "frequency_below_which_heat_is_carried_cm-1": {"50%": 45, "90%": 296}, "percent_of_heat_by_frequency_cm-1": {"0 to 100": 77, "100 to 200": 8, "200 to 300": 5, "300 to 400": 3, "400 to 500": 1, "500 to 600": 1, "over 600": 4}, "percent_of_heat_by_branch": {"1": 25, "2": 30, "3": 17, "4": 2, "5": 1, "6": 1, "7 to 84": 24}, "modes_that_carry_the_most_heat": [{"branch": 2, "at": "q = (1/9, 0, 0)", "equivalent_wavevectors": 2, "frequency_cm-1": 26, "speed_km_per_s": 3.7, "lifetime_ps": 16, "percent_of_heat": 4.3}, {"branch": 1, "at": "q = (0, 1/5, 0)", "equivalent_wavevectors": 2, "frequency_cm-1": 24, "speed_km_per_s": 3.1, "lifetime_ps": 20, "percent_of_heat": 4.2}, {"branch": 3, "at": "q = (1/9, 0, 0)", "equivalent_wavevectors": 2, "frequency_cm-1": 45, "speed_km_per_s": 6.1, "lifetime_ps": 5.5, "percent_of_heat": 4.0}, {"branch": 1, "at": "q = (1/9, 0, 0)", "equivalent_wavevectors": 2, "frequency_cm-1": 22, "speed_km_per_s": 3.0, "lifetime_ps": 20, "percent_of_heat": 3.6}, {"branch": 2, "at": "q = (0, 1/5, 1/5)", "equivalent_wavevectors": 4, "frequency_cm-1": 38, "speed_km_per_s": 3.3, "lifetime_ps": 8.6, "percent_of_heat": 3.6}, {"branch": 3, "at": "q = (0, 1/5, 0)", "equivalent_wavevectors": 2, "frequency_cm-1": 45, "speed_km_per_s": 5.4, "lifetime_ps": 5.2, "percent_of_heat": 3.3}, {"branch": 2, "at": "q = (0, 0, 1/5)", "equivalent_wavevectors": 2, "frequency_cm-1": 30, "speed_km_per_s": 3.6, "lifetime_ps": 9.5, "percent_of_heat": 2.8}, {"branch": 1, "at": "q = (1/9, 1/5, 0)", "equivalent_wavevectors": 4, "frequency_cm-1": 31, "speed_km_per_s": 2.9, "lifetime_ps": 9.3, "percent_of_heat": 2.7}], "heat_capacity_weighted_anharmonic_linewidth_percent_of_frequency": 5.4, "cubic_forces_at_classical_thermal_displacements_percent_of_harmonic": 22, "four_phonon_percent_of_heat_carrying_phonons_scattering": 18, "tunnelling_percent_of_conductivity": 47}, "ground_state": {"method": "r²SCAN+U", "program": "dft", "energy_above_hull_meV_per_atom": 22, "magnetic_order": "antiferromagnetic", "kind_of_order_is_decided_in_this_method": false}, "notes_on_the_results": {"notes": ["The conductivity would be 13% higher without four-phonon scattering, and unchanged in the relaxation-time approximation.", "Our own correction for the longest sound waves, which phono3py's mesh samples poorly, gives 10% of the conductivity.", "The grains' walls are taken to scatter every phonon. The conductivity in grains includes 0.73 W/(m K) of tunnelling, which was calculated again with the walls' scattering added to the modes' widths. The values by axis within one grain include tunnelling.", "Tunnelling isn't calculated again for the mean values without four-phonon scattering and with one isotope of each element, but is held at 0.73 W/(m K).", "By the fitted force constants, the lowest optical mode at Γ is 69 cm⁻¹, with 55% of its kinetic energy on Sr (37% on Sr1 and 18% on Sr2) and 33% on O (11% on O1); and the lowest mode of the waves that double the cell, at q = (0, 0, 1/2), is 55 cm⁻¹, with 43% of its kinetic energy on Sr (36% on Sr1), 37% on O (14% on O6) and 14% on Al. A mode can be low because its atoms are heavy, so these shares needn't show which atom is held most loosely.", "At 600 K its phonons are strongly damped. Heat then also shifts their frequencies, which is left out, and can change the value by a third or more.", "A separate calculation of its harmonic spectrum, by frozen waves, found no imaginary mode at its own wavevectors.", "The remaining notes are on the crystal's structure and ground state.", "The magnetic order is undecided, since the lowest states are too close to rank with confidence.", "The gap depends on the order: in r²SCAN+U and on the same k-points, another state, with a net moment of 5.0 μB per formula unit, has a gap that is 0.11 eV narrower."]}, "run_times": {"this_property": ["Drawing of randomly displaced supercells: 7 s on 4 vCPUs (AMD EPYC).", "r²SCAN+U single point, 146 runs (spin-polarised): from 13 s (84 atoms, 3 k-points) to 59 s (140 atoms, 4 k-points) on 16 vCPUs (AMD EPYC), summing to 71 min.", "PBEsol+U single point, 2 runs (28 atoms, spin-polarised): 27 s (24 k-points) and 2.1 min (108 k-points) on 4 vCPUs (Intel Xeon 6975P-C).", "PBEsol+U relaxation (28 atoms, 24 k-points, spin-polarised, 5 steps): 87 s on 4 vCPUs (Intel Xeon Platinum 8375C).", "PBEsol+U single point with band energies (28 atoms, 108 k-points, bands at 101 k-points, spin-polarised): 3.5 min on 4 vCPUs (AMD EPYC 9R45).", "PBEsol+U single point with band energies (28 atoms, 108 k-points, bands at 69 k-points, spin-polarised): 72 s on 16 vCPUs (AMD EPYC).", "PBEsol+U DFPT permittivity and Born charges with their ground state (28 atoms, 45 k-points, further k-points of its own for the field's response, spin-polarised): 94 s on 16 vCPUs (AMD EPYC).", "phono3py and FourPhonon, phonon Boltzmann transport with three-phonon scattering and randomly sampled four-phonon processes, after a fit of force constants to given forces (28 atoms, 225 three-phonon q-points): 20 min on 32 vCPUs (AMD EPYC).", "Together these used 31 vCPU-hours."]}}